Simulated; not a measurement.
{"formula": "AgCuBrCl2", "space_group": "P-1", "property": "refractive index and optical absorption", "method": {"name": "r²SCAN+rVV10 by independent particles, moved to HSE06's gap, without excitons, local fields, phonons or spin–orbit coupling", "program": "dft", "known_error": "We have no test on magnets, and in our tests on 54 other crystals with direct gaps over 1.2 eV, it missed the refractive index measured below the gap by 3% on average."}, "notes": ["The onsets share the error of HSE06's gap. In our tests on 44 magnetic insulators of 3d metals, HSE06 missed the measured gap, mostly an edge of absorption, by 0.7 eV on average, and was usually too wide.", "The remaining notes are on the crystal's structure and ground state.", "r²SCAN binds monovalent Cu in halides too weakly against divalent Cu and the metal, by 0.3 to 0.5 eV for each Cu atom in our tests against measurement. So it makes the real CuCl, CuBr and CuI unstable, and halides with less Cu too stable.", "Without a U, the gap in r²SCAN+rVV10 of a compound with moments on an open d shell can be several times too narrow.", "r²SCAN+rVV10 can choose the wrong magnetic order, or give one to a crystal that really has none."], "caution": "Some of these results are doubtful; see the notes after them.", "values": {"refractive_index_at_long_wavelengths": 2.26, "electronic_permittivity": 5.17, "refractive_index_at_589_nm": 3.2, "refractive_index_at_589_nm_by_polarisation": {"at 42° from a": 2.17, "at 48° from a": 3.11, "at 46° from b": 4.32}, "birefringence_at_long_wavelengths": 0.625, "birefringence_at_589_nm": 2.147, "abbe_number": null, "onset_of_direct_absorption_at_1_per_μm_eV": 2.04, "onset_above_band_gap_eV": 0.01, "onset_of_direct_absorption_at_10_per_μm_eV": 2.12, "direct_absorption_at_589_nm_per_μm": 7.7, "efficiency_of_an_ideal_solar_cell_0.5_μm_thick_by_direct_absorption_percent": 21.8}, "structure": {"cell": {"a": 3.885, "b": 6.676, "c": 8.907, "alpha": 83.01, "beta": 79.65, "gamma": 75.91}, "sites": [["Ag", "2i", 0.0059, 0.1978, 0.0594], ["Cu", "2i", 0.2923, 0.3842, 0.6532], ["Br", "2i", 0.4359, 0.0375, 0.7823], ["Cl", "2i", 0.1912, 0.5108, 0.1658], ["Cl", "2i", 0.2061, 0.7069, 0.5227]], "relaxed_in": "r²SCAN+rVV10", "starting_structure": "a calculated one from the Alexandria database"}, "ground_state": {"method": "r²SCAN+rVV10", "program": "dft", "energy_above_hull_meV_per_atom": 34, "magnetic_order": "antiferromagnetic"}, "notes_on_the_results": {"notes": ["Every transition is moved up by 1.22 eV, which makes the least direct gap 2.04 eV, as in HSE06. That is also its band gap, to within 0.02 eV.", "The transition across r²SCAN+rVV10's least direct gap is forbidden or nearly so: its Kane energy 2|p|²/m is under 0.01 eV. No transition at that point up to 3.0 eV higher has a mean Kane energy of 1 eV. But absorption is strong just above that gap, so the transition across the least direct gap doesn't describe the edge.", "Some polarisation reaches 1 per μm at 2.04 eV, and at 2.13 eV all of them do, a spread of 0.09 eV. The first polarisation lies at 39° from b and the last at 45° from b, 83° apart.", "Up to 9 eV, the mean ε₂, smoothed by 0.1 eV, has peaks of 5.4 at 2.3 eV, 2.2 at 6.1 eV and 5.4 at 8.9 eV.", "Light of 589 nm lies above the direct gap, so the index there is the real part of a complex one, which we haven't tested and which can change fast with the wavelength. The mean index doesn't rise from 656 nm to 486, where it is 2.66 and 2.20, so it has no Abbe number.", "The mean indices, the absorption, its onsets and the efficiency are from n and k averaged over the three principal polarisations, whose permittivities are the eigenvalues of the complex tensor. The electronic permittivity is the mean of those eigenvalues in the static limit, and so needn't be the mean index squared. At 589 nm the three polarisations have indices of 2.17, 3.12 and 4.31, and coefficients 4πk/λ of 0.68, 5.2 and 17 per μm. The onsets that are given for single polarisations are for linear ones, which needn't be these. Where the polarisations differ much, a real film or powder can be far from their mean, depending on its grains' size and orientation.", "Sunlight (AM1.5G) offers 13.8 mA/cm² above the band gap of 2.03 eV, of which a film 500 nm thick on a mirror, with no reflection at its front, absorbs 13.6. With only the radiative loss of a perfect absorber with that gap, a film's efficiency would be 21.8%. That is as uncertain as the absorption near the edge.", "The shift exceeds the gap that it corrects, so the strength of the absorption near the edge is uncertain. Where that absorption is strong, the index is uncertain too, even at long wavelengths. In a magnet one shift for all transitions is crude, and those within an ion's own shell, which colour many such crystals, are missing.", "The remaining notes are on the crystal's structure and ground state.", "The crystal's relaxation began in space group P2_1/m with 10 atoms in the primitive cell, and didn't keep that symmetry."]}, "run_times": {"this_property": ["HSE06 single point with band energies (20 atoms, 18 k-points, bands at 10 k-points, spin-polarised): 2.1 min on 16 vCPUs (Intel Xeon).", "r²SCAN+rVV10 single point with independent-particle optics (20 atoms, 240 k-points, 201 bands, k·p interpolation between the k-points, spin-polarised): 7.2 min on 16 vCPUs (Intel Xeon).", "r²SCAN+rVV10 single point with independent-particle optics (20 atoms, 240 k-points, 1 k-point for the optics, 29 empty bands, spin-polarised): 3.3 min on 16 vCPUs (Intel Xeon).", "Together these used 3.4 vCPU-hours."]}}